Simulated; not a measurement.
{"formula": "Rb2N2Se", "space_group": "C2/c", "property": "spin–orbit splittings at the band edges", "method": {"name": "r²SCAN with spin–orbit coupling", "program": "dft", "known_error": "In our tests on 11 semiconductors with no atom heavier than tellurium, r²SCAN's split-off energies were typically 5% under the measured ones (in Carrier and Wei, arXiv:cond-mat/0403409), while its gaps are usually too narrow, and its spin splittings have had only one test against measurement (Sakano et al., arXiv:1205.3005)."}, "notes": ["The bands, and so the gap, were made self-consistent with spin–orbit coupling, with no atom moved.", "The crystal has an inversion, which with time reversal keeps every level twofold, so no band's spins are split.", "Coordinates of k are in the reciprocal axes of the conventional cell.", "The remaining notes are on the crystal's structure and ground state.", "The gap in r²SCAN+rVV10 is typically 20 to 30% too narrow, by our tests."], "values": {"r²SCAN_gap_without_the_coupling_eV": 1.71, "r²SCAN_gap_with_the_coupling_eV": 1.64, "valence_top_at": "zone-boundary point k = (1, 0, 0)", "conduction_bottom_at": "Γ", "valence_spin_splitting_meV": 0, "valence_spin_splitting_coefficient_α_eV_Å": 0, "conduction_spin_splitting_meV": 0, "conduction_spin_splitting_coefficient_α_eV_Å": 0}, "structure": {"cell": {"a": 9.861, "b": 5.774, "c": 9.857, "beta": 110.06}, "sites": [["Rb", "8f", 0.1238, 0.2412, 0.1264], ["N", "8f", 0.2309, 0.3285, 0.52], ["Se", "4e", 0, 0.7425, 0.25]], "relaxed_in": "r²SCAN+rVV10", "starting_structure": "a calculated one from the Alexandria database"}, "ground_state": {"method": "r²SCAN+rVV10", "program": "dft", "energy_above_hull_meV_per_atom": 0, "magnetic_order": "none"}, "notes_on_the_results": {"notes": ["Without the coupling, neither edge is a threefold level that lies clear of the other bands, so no split-off energy is given."]}, "run_times": {"this_property": ["r²SCAN single point, 2 runs (10 atoms): 7 s (32 k-points) and 27 s (160 k-points) on 4 vCPUs (Intel Xeon).", "r²SCAN single point with band energies (10 atoms, 32 k-points, bands at 90 k-points): 7 s on 16 vCPUs (Intel Xeon).", "r²SCAN single point with band energies, 2 runs (10 atoms, 32 k-points): 15 s (bands at 17 k-points) and 21 s (bands at 35 k-points) on 4 vCPUs (Intel Xeon).", "r²SCAN+SOC single point with band energies (10 atoms, 32 k-points, with a search for the band edges over many further k-points): 12 s on 16 vCPUs (Intel Xeon).", "Together these used 9.7 vCPU-minutes."]}}